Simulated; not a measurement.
{"formula": "Y3RuRh2", "space_group": "P4/mmm", "property": "Bader charges", "method": {"name": "r²SCAN, with Bader's analysis of the density", "program": "our DFT code", "known_error": "In our tests on over 100 crystals, our DFT code's and VASP's mean charges of an element differed by 0.01 e in the median, and by about 0.3 e at most, in perchlorates, where our DFT code's match a calculation with all the electrons."}, "notes": ["Sites are numbered by element in the order of the structure's list, and are given only where an element's atoms differ by 0.05 e or more.", "A Bader charge is not an oxidation state: in a salt it's usually smaller, and in an alloy it also counts how the atoms share the space.", "Our own script averages the atoms' charges, and gives any maximum of the density on a bond between two like atoms of a non-metal or metalloid to those atoms.", "Electrons between the atoms, as in an electride, count as an atom's unless the density has a maximum there."], "values": {"mean_charges_e": {"Y": 1.57, "Ru": -1.62, "Rh": -1.55}, "charges_of_unlike_sites_e": {"Y1": 1.61, "Y2": 1.56}, "mean_basin_volumes_Å3": {"Y": 14.4, "Ru": 25.1, "Rh": 25.1}}, "structure": {"cell": {"a": 3.41, "c": 10.202}, "sites": [["Y", "1a", 0, 0, 0], ["Y", "2g", 0, 0, 0.3365], ["Ru", "1d", 0.5, 0.5, 0.5], ["Rh", "2h", 0.5, 0.5, 0.1647]], "relaxed_in": "r²SCAN", "starting_structure": "a calculated one from the Alexandria database"}, "ground_state": {"method": "r²SCAN", "program": "our DFT code", "energy_above_hull_meV_per_atom": 0, "magnetic_order": "none"}, "run_times": {"this_property": ["Our DFT code, r²SCAN single point with Bader charges (6 atoms, 726 k-points): 12 s on 4 vCPUs (AMD EPYC)."]}}